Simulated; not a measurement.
{"material": "amorphous Sb₃₂As₂₁Te₄₇", "nominal_atomic_percent": {"As": 21.0, "Sb": 32.0, "Te": 47.0}, "how_its_cells_were_made": "A learned potential (a NEP) cooled 6 melts of about 100 atoms (starting temperature 1200 K) at 0.7 to 2.1 K/ps, under 0.3 GPa, and another, PET-MAD, annealed them. VASP, in r²SCAN+rVV10 without spin, then relaxed each glass's atoms and volume at 0 K. The melts were cooled under a load, which was chosen to bring six trial glasses near their measured densities. So fast a quench leaves more disorder than a real glass has, and the composition may really crystallise or unmix.", "remarks": ["Some of these results are doubtful; see the notes after them."], "cell": "Number 5 of 5. One cell's values scatter about the glass's.", "atoms_in_the_cell": {"As": 21, "Sb": 33, "Te": 48}, "structure": {"method": "A learned potential's quench, last relaxed in r²SCAN+rVV10 by our DFT code.", "cubic_cell_side_angstrom": 14.875, "positions_angstrom": {"As": [[2.76, 13.49, 8.0], [8.86, 7.13, 4.53], [1.32, 1.93, 14.32], [4.53, 5.33, 2.29], [1.39, 7.82, 1.89], [5.06, 7.0, 4.02], [5.89, 13.47, 2.1], [8.0, 11.29, 9.5], [3.51, 8.84, 1.01], [7.13, 12.54, 4.02], [5.74, 6.28, 0.4], [10.8, 5.81, 3.99], [7.01, 4.28, 14.71], [6.7, 11.49, 0.87], [6.95, 10.22, 3.0], [13.97, 13.43, 5.27], [7.82, 14.86, 7.13], [10.47, 9.01, 2.27], [1.9, 3.67, 3.57], [7.85, 10.96, 6.99], [12.19, 7.32, 2.63]], "Sb": [[12.7, 12.43, 2.98], [11.15, 5.87, 14.55], [0.9, 14.68, 3.79], [6.25, 5.62, 7.46], [9.29, 5.03, 1.81], [0.54, 12.01, 7.7], [14.56, 2.37, 2.84], [5.42, 2.13, 14.3], [7.75, 4.91, 12.19], [2.88, 8.02, 8.73], [10.09, 1.7, 1.32], [13.4, 0.71, 6.76], [14.44, 4.76, 6.98], [3.72, 2.98, 10.41], [4.36, 9.67, 3.41], [1.98, 5.23, 1.35], [13.66, 8.35, 9.13], [3.8, 11.31, 12.38], [10.53, 12.63, 9.25], [4.03, 7.2, 13.22], [6.4, 13.45, 9.81], [3.56, 12.61, 3.18], [7.26, 5.0, 4.79], [11.27, 5.03, 10.19], [12.49, 0.84, 11.66], [9.82, 1.59, 8.03], [1.72, 0.44, 9.74], [9.62, 8.93, 7.01], [7.27, 0.87, 4.62], [13.24, 8.55, 4.78], [9.26, 12.63, 0.39], [8.0, 7.7, 1.45], [6.36, 8.81, 9.84]], "Te": [[8.82, 4.11, 9.03], [1.83, 9.03, 11.31], [4.17, 11.62, 9.28], [8.75, 11.46, 12.59], [2.59, 11.15, 0.27], [0.12, 2.32, 11.97], [6.12, 13.17, 12.67], [0.34, 6.44, 4.78], [12.35, 8.18, 11.69], [1.22, 1.58, 6.95], [1.66, 13.41, 12.13], [10.39, 3.66, 12.83], [6.13, 8.96, 6.75], [8.27, 0.6, 14.37], [9.19, 2.93, 5.07], [1.47, 9.49, 6.74], [9.36, 0.14, 10.53], [6.23, 2.16, 11.52], [3.45, 1.85, 2.38], [12.08, 10.36, 7.72], [0.01, 6.04, 13.21], [12.58, 1.04, 0.13], [3.72, 6.05, 6.07], [12.27, 13.47, 13.63], [1.12, 5.84, 9.28], [10.04, 13.57, 6.49], [4.83, 2.26, 5.22], [10.1, 14.36, 3.04], [8.92, 7.53, 13.55], [5.09, 12.9, 5.61], [14.69, 8.36, 14.74], [12.09, 6.4, 7.54], [11.56, 10.64, 0.57], [12.95, 2.95, 9.35], [5.63, 2.82, 7.92], [0.06, 13.47, 1.37], [12.78, 2.92, 4.89], [5.06, 6.09, 10.75], [3.06, 3.68, 13.35], [13.51, 13.91, 9.56], [0.06, 11.17, 10.47], [10.44, 10.59, 4.36], [9.01, 7.9, 9.76], [13.91, 4.41, 0.46], [11.41, 10.91, 11.75], [5.95, 9.22, 12.92], [3.0, 14.75, 14.23], [14.79, 10.4, 3.29]]}}, "density": {"method": "The volume that VASP's r²SCAN+rVV10 gave after the learned potential's quench.", "known_error": "It was about 4% under the measured density in 32 chalcogenide glasses and films.", "g_per_cm3": 5.91}, "thermal_conductivity": {"method": "Calculated by the harmonic theory of Allen and Feldman, in r²SCAN+rVV10 without spin, by our plane-wave PAW DFT code. That relaxed the cell's atoms again at its volume, to 0.003 eV/Å, and found its force constants by perturbation theory, at 300 eV and Γ. They were interpolated to 4×4×4 wavevectors. The long-ranged forces of the Born charges are left out in this cell, where the filled and empty levels at that k-point, which may be a defect's, lie within 0.5 eV, and the levels there are smeared by 0.05 eV. A mode's diffusivity sums its couplings to the others by the heat flux, and we gave that sum's delta function a Gaussian's standard deviation of 0.28 meV, which is four spacings of the lower half of the modes. The modes have Bose–Einstein statistics, and the structure is frozen at every temperature. Anharmonicity, the long free paths of sound waves, any electrons' heat and a film's interfaces are left out.", "known_error": "It usually reads low, and it failed its check on changes. For about 35 chalcogenide glasses and films at room temperature, it gave a median of about 0.75 of the measured value, and 0.6 to 1.15 for eight in ten. Most bulk selenides read about 0.7, as did Ge₂Sb₂Te₅, the best-measured film, while one laboratory's films and two Te-rich glasses mostly read high. It followed the changes among bulk Ge–Ga–Se glasses, but among like tellurides it did worse than assuming none. Other temperatures are unchecked, and many such glasses soften or crystallise below 600 K.", "at_300_k_w_per_m_k": 0.176, "along_x_y_and_z_at_300_k_w_per_m_k": [0.168, 0.181, 0.178], "by_temperature_w_per_m_k": {"100 K": 0.165, "150 K": 0.171, "200 K": 0.174, "250 K": 0.175, "300 K": 0.176, "400 K": 0.176, "500 K": 0.176, "600 K": 0.177}}, "notes_on_the_results": {"remarks": ["2 of the 6 melts showed Bragg peaks at first, and ended amorphous only when cooled again, faster.", "1 of the 6 melts ended with crystallites or stacked layers, and is left out."]}, "run_times": ["r²SCAN+rVV10 relaxation, perturbation theory and Allen–Feldman sums in our DFT code (102 atoms): 2,836 s on 16 vCPUs (AMD EPYC)."]}